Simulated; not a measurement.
{"formula": "ZrTi3Au4", "space_group": "P4mm", "property": "Mössbauer parameters", "of": {"nucleus": "197Au"}, "method": {"name": "r²SCAN", "program": "dft", "known_error": "Those of linear gold(I) were 11 to 38% too small, and those of square-planar gold(III) up to 1.9 mm/s off, most of all where the measured one is near zero."}, "notes": ["Spin–orbit coupling is left out, which can move the gradients at and beside Au. In our tests it moved some heavy elements' by next to nothing, and Bi's in Bi₂Se₃ by over half.", "The line was fitted to shifts from −1.47 to +2.45 mm/s, so one outside that range may be further off."], "values": {"sites": {"Au1": {"isomer_shift_mm_per_s": null, "quadrupole_splitting_mm_per_s": -1.93, "Vzz_1e21_V_per_m2": -18.2, "asymmetry": 0, "Vzz_axis": "along c"}, "Au2": {"isomer_shift_mm_per_s": null, "quadrupole_splitting_mm_per_s": -2.1, "Vzz_1e21_V_per_m2": -19.8, "asymmetry": 0, "Vzz_axis": "along c (towards a neighbouring Ti)"}, "Au3": {"isomer_shift_mm_per_s": null, "quadrupole_splitting_mm_per_s": -2.0, "Vzz_1e21_V_per_m2": -18.3, "asymmetry": 0.46, "Vzz_axis": "along c (towards a neighbouring Ti)"}}}, "structure": {"cell": {"a": 4.789, "c": 6.153}, "sites": [["Zr", "1a", 0, 0, 0], ["Ti", "1b", 0.5, 0.5, 0.0074], ["Ti", "2c", 0.5, 0, 0.2839], ["Au", "1a", 0, 0, 0.498], ["Au", "1b", 0.5, 0.5, 0.5008], ["Au", "2c", 0.5, 0, 0.7694]], "relaxed_in": "r²SCAN", "starting_structure": "a calculated one from the Open Quantum Materials Database"}, "ground_state": {"method": "r²SCAN", "program": "dft", "energy_above_hull_meV_per_atom": 40, "magnetic_order": "none"}, "notes_on_the_results": {"notes": ["The parameters are for atoms at rest. Velocities are for the γ ray of 77.3 keV. The splitting has the sign of eQVzz, for the ground level's tabulated quadrupole moment Q of +547 mb (Stone, IAEA, INDC(NDS)-0833, 2021). A site's number counts its element's sites in the structure's order.", "At Au1 the isomer shift comes out as +4.94 mm/s.", "At Au2 the isomer shift comes out as +4.54 mm/s.", "At Au3 the isomer shift comes out as +4.80 mm/s.", "By Löwdin's projections in the DFT code, Au1's d orbitals hold 9.58 electrons, and dxy + dx²−y² − (dxz + dyz)/2 − dz² is +0.03, with z along the axis of Vzz; Au2's d orbitals hold 9.60 electrons, and dxy + dx²−y² − (dxz + dyz)/2 − dz² is +0.02, with z along the axis of Vzz; Au3's d orbitals hold 9.58 electrons, and dxy + dx²−y² − (dxz + dyz)/2 − dz² is +0.02, with z along the axis of Vzz. These counts move charge from anions to cations, so they compare only between sites with like neighbours, and to about 0.03 electron. A positive imbalance makes Vzz more positive, but uneven p orbitals, which aren't counted, often outweigh it.", "The isomer shift is against a source in Pt, from the density at the nucleus by a straight line that is fitted to the measured shifts of 12 sites. It misses those by nearly a fifth of their range, so the shift isn't given as a value."]}, "run_times": {"this_property": ["r²SCAN single point with electric field gradients (8 atoms, 2,800 k-points): 1.8 min on 4 vCPUs (Intel Xeon).", "r²SCAN single point with electric field gradients on a coarser k-mesh as a check (8 atoms, 1,372 k-points): 42 s on 4 vCPUs (Intel Xeon).", "r²SCAN single point (8 atoms, 640 k-points): 48 s on 4 vCPUs (AMD EPYC).", "Together these used 13 vCPU-minutes."]}}